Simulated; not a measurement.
{"formula": "Tl3VS4", "space_group": "I-43m", "property": "relaxed structure and ground state", "method": {"name": "optB88-vdW", "program": "VASP 6.6.1", "in_general": "The crystal is relaxed with density functional theory in VASP, a plane-wave PAW code, using optB88-vdW, a nonlocal van der Waals functional, with spin. DFT starts from a learned potential's guess (PET-MAD or PET-OMat) where that lies near the starting structure, and from the starting structure too where the guess goes far. A few collinear magnetic orders are tried wherever a moment survives, and the relaxation keeps the starting symmetry unless such an order lowers it. All this is at 0 K, for perfectly ordered crystals, without zero-point energy, spin–orbit coupling or a Hubbard U. VASP gives the energies, forces and stresses, and our own optimiser moves the atoms and the cell, with the stress corrected for the finite cutoff.", "caveats": ["Spin–orbit coupling, which is left out, may narrow this gap. In our tests on 202 insulators with thallium, pooled over methods from PBE and r²SCAN to hybrids and G₀W₀, it took 0.15 eV off the gap in the median, and up to 1.0."]}, "values": {"volume_Å3_per_atom": 27.32, "density_g_per_cm3": 6.02, "formation_energy_eV_per_atom": -0.699, "band_gap_eV": 1.91, "least_direct_gap_eV": 1.91, "magnetic_order": "none"}, "structure": {"cell": {"a": 7.589}, "sites": [["Tl", "6b", 0, 0.5, 0.5], ["V", "2a", 0, 0, 0], ["S", "8c", 0.165, 0.165, 0.165]], "relaxed_in": "optB88-vdW", "starting_structure": "a measured one from the Crystallography Open Database", "before_relaxation": {"space_group": "I-43m", "cell": {"a": 7.504}, "sites": [["Tl", "6b", 0, 0.5, 0.5], ["V", "2a", 0, 0, 0], ["S", "8c", 0.167, 0.167, 0.167]]}}, "measured": ["Measured at an unlisted temperature: a = 7.504 Å (Comptes Rendus Hebdomadaires des Seances de l'Academie des Sciences, Serie C, Sciences Chimiques 287, 47, 1978; COD 1530958). The relaxed volume is 3.4% larger. In the measured cell, the relaxed fractional coordinates put every atom within 0.03 Å of its measured place."], "notes_on_the_results": {"notes": ["Relaxed Tl₃VS₄: space group I-43m, 8 atoms in the primitive cell, 27.32 Å³ per atom, 6.02 g/cm³", "Neighbours: Tl has 4 S at 3.10 Å, 4 Tl at 3.79 Å and 2 V at 3.79 Å. V has 4 S at 2.17 Å [VS₄ tetrahedron]. S has 1 V at 2.17 Å and 3 Tl at 3.10 Å.", "Formation energy: −0.699 eV per atom, from hcp Tl (space group P6_3/mmc), bcc V (space group Im-3m) and orthorhombic S₈ (space group Fddd).", "Magnetism: no moments survive from a start with parallel spins.", "Band gap (optB88-vdW): 1.91 eV, direct, at N. Spin–orbit coupling, which is left out, may narrow this gap. In our tests on 202 insulators with thallium, pooled over methods from PBE and r²SCAN to hybrids and G₀W₀, it took 0.15 eV off the gap in the median, and up to 1.0."]}, "run_times": {"this_calculation": ["VASP, optB88-vdW single point (8 atoms, 3×3×3 k-mesh, spin-polarised, light settings): 34 s on 16 vCPUs (AMD EPYC).", "The learned potential PET-OMat, finite-difference Hessian to precondition DFT's relaxation, 2 runs (8 atoms): 10 to 11 s each on 4 vCPUs (AMD EPYC).", "VASP, optB88-vdW relaxation, 2 runs (8 atoms): 77 s (3×3×3 k-mesh, 4 steps) and 1.8 min (5×5×5 k-mesh, 3 steps) on 16 vCPUs.", "VASP, optB88-vdW single point with band energies (8 atoms, 4×4×4 k-mesh, bands at 68 k-points): 90 s on 16 vCPUs (AMD EPYC).", "Together these used 83 vCPU-minutes."]}}